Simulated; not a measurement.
{"title": "Selective deposition: binding and first reactions of BuSH [butanethiol] on Si(100)-(2×1), with one Cl on each dimer atom", "notation": "A star marks what is bound to the surface.", "series": [{"series": "Selective deposition: BuSH [butanethiol] on each surface", "what_changes": "the surface"}, {"series": "Selective deposition: each inhibitor on Si(100)-(2×1), with one Cl on each dimer atom", "what_changes": "the inhibitor"}], "method": {"slab": "The slab was cut from the bulk crystal, with 7 atomic layers and an H-capped back. The lowest 2 layers and their H are held. For this record DFT relaxed all but the 32 held atoms of the slab's 80 (Si₅₆H₁₆Cl₈), in a periodic cell of 10.87 by 10.87 Å at 90° (1.18 nm²) that is 32.5 Å high.", "dft": "Plane-wave PAW DFT, with a cutoff of 510 eV (around which the plane waves fade out), a 2×2 mesh of k-points shifted from Γ by 0.5 and 0.5 of a step, Gaussian smearing of 0.01 eV and a dipole correction. Each gas is one molecule in a box, at the same cutoff. Structures were converged on r²SCAN+rVV10's own forces, to 0.03 eV/Å unless a doubt says otherwise, by our optimiser, in which a learned potential only chooses the next point. Each energy is then a single point with a search for lower electronic states, magnetic ones included. The values in HSE06-D3(BJ), optB88-vdW and rev-vdW-DF2 are such single points on r²SCAN+rVV10's structures, and not those methods' own minima or saddles. ωB97M-V was run only where r²SCAN+rVV10 gives the slab a gap of over 1.2 eV in all the states concerned.", "search_for_poses": "Poses of the whole molecule were proposed by the learned potential PET-MAD-S 1.6.0 and another learned potential, from 240 starts and by brief heating. DFT relaxed 7 of the lowest. The bound state is the lowest that stayed whole, of those and of the reactions' own starts, and a lower one may exist.", "search_for_reactions": "The sorts of reaction were chosen by rule, from the molecule's groups and the face's sites. Each was searched with the potential PET-MAD (PET-MAD-S 1.6, learned from r²SCAN without spin), with D3(BJ) added, from many docked starts at a few sites of each kind and from the lowest poses, by climbing from half-made bonds and by driving them. A second search with a learned potential proposed further paths. DFT followed the likeliest paths of the likeliest sorts, going by their tops and by how firmly their products are held. A product is its own path's, and a lower one may lie at another site. A saddle has a negative curvature in DFT, and was followed down on both sides. No barrier was searched for between the gas, the bound state and a path's own start. A lower path, or another reaction altogether, may exist.", "warnings": "The optimiser's points go through the program's interface for dynamics, which can warn of a trajectory's energy whenever the search jumps to an unrelated structure. A real change of electronic state at a given structure shows against its single point, and is then listed as a doubt.", "states": "All of these are r²SCAN+rVV10's, unless a key names another method. An atom's number is its place in the cell, and a bonded neighbour is any atom within about 1.3 times the sum of the covalent radii, which at a saddle can be a mere contact. Energies count from the surface before the step, with any arriving gas far away. An imaginary wavenumber is from DFT's curvature along a direction that the optimiser's model gave, so its size is a lower limit. Bader's charges are left out where their basins were doubtful, and on a slab with covalent bonds between like atoms, where their signs can mislead. Löwdin's are on another scale, and are too positive by the electrons that their orbitals miss, as their mean shows. A slab's gap and edges are those of the whole thin slab at its k-points, surface states and underside included, so they aren't the material's own. Those points omit Γ, so they can overstate even the slab's gap, and serve only to compare states. Where a molecule has no bound empty level, its LUMO is a state of its box. The dipole is the whole cell's, and is positive where its positive end is on top. Lists of vibrations hold the other atoms still, and so can give a smaller imaginary one. Positions are those of the molecule and the atoms that hold it, with the vacuum along +z."}, "known_errors": ["This method's transition states missed our check against measurements: r²SCAN+rVV10 put 18 of 19, mostly of small molecules on silicon and metals, lower against the gas than experiments do, and was off by 0.38 eV on average (76% of their mean size, or 3.7 decades in a rate at 250 °C), and rev-vdW-DF2 by 0.30 eV (59%). A second check judged r²SCAN+rVV10's mean errors by pass marks that we fixed beforehand. Its measurements are mostly of small molecules, and its desorptions mostly of weakly bound ones, near 200 K. The 55 free-energy barriers to desorption from metals were 22% off, mostly too high, which passes, but is no better than guessing one value for all (rev-vdW-DF2 was 30% off, mostly too low, and misses). Without Au and Ag r²SCAN+rVV10's error is 32%, which would miss. The 31 on bare oxides and graphite were 18% off, which passes (rev-vdW-DF2 was 29% off, and misses). The 20 prefactors of desorption were 1.5 decades off, mostly too high, which only just passes, but is no better than guessing one value for all. The 16 free-energy barriers to a first reaction on metals were 26% off, mostly too low, which misses (rev-vdW-DF2 was 26% off, mostly too low, and misses). The 14 free-energy barriers to a layer's decomposition on metals were 51% off, mostly too high, which misses, and is no better than guessing one value for all (rev-vdW-DF2 was 50% off, and misses). The worst was four times too high, in a perfect layer that left its fragments no free site, and 3 more layers gave no value. The 10 chances that a precursor reacts at a collision were 4.2 decades off, too high in 8, which misses, and is no better than guessing one value for all (rev-vdW-DF2 was 4.0 decades off, too high in 8, and misses). About half of those references are our estimates from the dose that saturates a face, whereas the calculation is for its best site. The 12 chances that H₂ or CH₄ reacts at a collision with a metal were 1.6 decades off, too high in 12, which passes (rev-vdW-DF2 was 1.0 decades off, too high in 10, and passes). The 43 full layers' densities were 27% off, which misses. On metals the outcome was right for 42 of 43 molecules that react on heating, and 18 of 27 that leave whole, which misses. Another 5 of its slowest cases hadn't ended. No rate was checked for a precursor of Mo, Ru or Hf, on a native oxide, or for any precursor on a layer.", "In r²SCAN+rVV10, 39 bound states moved by 0.02 eV on average (1% of the binding), and by 0.2 eV at most. The tops of 34 fastest reactions moved by 0.11 eV (11% of the barrier): four were lower by 0.1 to 0.5 eV, and three were higher, the worst by 0.8 and 1.2 eV. Once a slower reaction's top fell by 0.5 eV, which made it the fastest. Both searches share their potentials and their rules for sites, so they can miss the same path.", "Outside the rates, energies are electronic ones, extrapolated to no smearing, with no zero-point, thermal or entropy terms and no spin–orbit coupling. They hold for this slab and coverage, and the slab's size wasn't varied for this case.", "The face is one ideal slab, without steps, defects or impurities other than any that its description names, and it carries one such molecule in each cell.", "These are calculated steps on ideal slabs, and no forecast of whether or where a film grows, even where the methods agree. A rule that we built on such steps called 22 of 50 published cases of selective deposition rightly (44%), where always saying “no selectivity” gets 25."], "binding": {"value": {"quantity": "adsorption energy, which is negative where it binds. With its sign turned it's the barrier to desorption, if none lies in the way of adsorption", "eV": {"r²SCAN+rVV10": -0.36, "HSE06-D3(BJ)": -0.39, "optB88-vdW": -0.47, "rev-vdW-DF2": -0.33}, "agreement": "The slab's 4 methods with dispersion agree on the sign, and span 0.14 eV, or 39% of r²SCAN+rVV10's value."}, "relaxed_poses_above_the_lowest_in_r²SCAN+rVV10_eV": "0.00, 0.00, 0.04, 0.04, 0.06, 0.06, 0.06. These are the relaxations' own energies, before any search for a lower magnetic state.", "held_by": "no bond or hydrogen bond, going by distances", "shortest_distances_Å": {"its H to the face's Cl": 2.86}, "states": {"the surface alone": {"bonded_neighbours_Å": {"Cl73": "Si49 2.06", "Cl78": "Si54 2.06"}, "loewdin_charges_e": {"Cl73": -0.2, "Cl78": -0.2, "mean of all atoms": 0.04}, "gap_eV": {"r²SCAN+rVV10": 1.5, "HSE06-D3(BJ)": 1.95}, "band_edges_from_the_vacuum_eV": {"r²SCAN+rVV10": {"highest_filled": -6.22, "lowest_empty": -4.71}, "HSE06-D3(BJ)": {"highest_filled": -6.55, "lowest_empty": -4.6}}, "dipole_e_Å": -0.66}, "the free molecule": {"bonded_neighbours_Å": {"S85": "H95 1.34, C84 1.82", "H92": "C83 1.10", "H94": "C84 1.09"}, "loewdin_charges_e": {"S85": -0.04, "H92": 0.18, "H94": 0.2, "mean of all atoms": 0.04}, "homo_lumo_gap_eV": {"r²SCAN+rVV10": 5.37, "HSE06-D3(BJ)": 5.76}}, "the bound molecule": {"bonded_neighbours_Å": {"Cl73": "Si49 2.06", "Cl78": "Si54 2.06", "S85": "H95 1.34, C84 1.82", "H92": "C83 1.10", "H94": "C84 1.09"}, "loewdin_charges_e": {"Cl73": -0.2, "Cl78": -0.19, "S85": -0.04, "H92": 0.16, "H94": 0.19, "mean of all atoms": 0.04}, "gap_eV": {"r²SCAN+rVV10": 1.03, "HSE06-D3(BJ)": 1.72}, "dipole_e_Å": -0.67}}, "vibrations": {"method": "r²SCAN+rVV10, harmonic, with imaginary wavenumbers written as negative", "moving_atoms": "C4H10S", "zero_point_energy_less_the_reactants_eV": 0.02, "wavenumbers_per_cm": [3095, 3088, 3084, 3051, 3034, 3025, 3017, 3009, 2995, 2674, 1502, 1492, 1488, 1476, 1464, 1398, 1374, 1328, 1322, 1305, 1248, 1229, 1134, 1108, 1064, 1024, 957, 905, 853, 767, 737, 703, 395, 337, 261, 257, 167, 146, 125, 99, 50, 45, 30, 23, 7]}, "positions_Å": "Si49 3.22 4.93 14.92; Si54 -0.51 8.66 14.93; Cl73 2.73 5.45 16.86; Cl78 -0.03 8.17 16.88; C81 3.91 8.73 20.10; C82 3.50 7.28 20.28; C83 2.03 7.06 19.94; C84 1.58 5.62 20.15; S85 -0.14 5.30 19.66; H86 3.72 9.06 19.08; H87 3.35 9.38 20.77; H88 4.98 8.87 20.30; H89 3.69 6.96 21.31; H90 4.11 6.63 19.64; H91 1.40 7.72 20.54; H92 1.86 7.34 18.89; H93 1.62 5.36 21.21; H94 2.24 4.92 19.63; H95 0.02 5.57 18.36"}, "reactions": [{"sort": "condensation of its S–H with the face's Cl", "equation": "Cl* + BuSH → SBu* + HCl", "reacting_bonds": {"where_the_path's_search_began": "in place of a Cl atom bonded to one Si", "bonds_to_form": ["H95–Cl76", "S85–Si52"], "bonds_to_break": ["Cl76–Si52", "H95–S85"]}, "outcome": "One saddle was found on the path.", "doubts": ["Some of these results are doubtful; see the notes after them."], "values": [{"quantity": "barrier, from the bound molecule to the highest saddle", "eV": {"r²SCAN+rVV10": 0.73, "HSE06-D3(BJ)": 0.66, "optB88-vdW": 0.67, "rev-vdW-DF2": 0.62}, "agreement": "The slab's 4 methods with dispersion span 0.11 eV, or 15% of r²SCAN+rVV10's value."}, {"quantity": "energy of the highest saddle, from the reactants apart", "eV": {"r²SCAN+rVV10": 0.37, "HSE06-D3(BJ)": 0.28, "optB88-vdW": 0.19, "rev-vdW-DF2": 0.29}, "agreement": "The slab's 4 methods with dispersion agree on the sign, and span 0.18 eV, or 49% of r²SCAN+rVV10's value."}, {"quantity": "reaction energy with all the products on the surface, from the reactants apart", "eV": {"r²SCAN+rVV10": 0.08, "HSE06-D3(BJ)": 0.01, "optB88-vdW": 0.01, "rev-vdW-DF2": 0.09}, "agreement": "The slab's 4 methods with dispersion agree on the sign, and span 0.08 eV, about a value near zero."}, {"quantity": "reaction energy with the by-product in the gas, from the reactants apart", "eV": {"r²SCAN+rVV10": 0.1, "HSE06-D3(BJ)": 0.02, "optB88-vdW": 0.01, "rev-vdW-DF2": 0.08}, "agreement": "The slab's 4 methods with dispersion agree on the sign, and span 0.09 eV, or 90% of r²SCAN+rVV10's value."}, {"quantity": "desorption energy of the by-product, which includes the surface's relaxation afterwards, with no barrier searched for", "eV": {"r²SCAN+rVV10": 0.03, "HSE06-D3(BJ)": 0.01, "optB88-vdW": 0.01, "rev-vdW-DF2": -0.01}, "agreement": "The slab's 4 methods with dispersion lie on both sides of zero, and span 0.04 eV."}], "notes": ["Where two minima follow each other on the path, the saddle between them wasn't located. They can differ in conformation or in bonding."], "states": [{"state": "the path's start", "is": "a minimum", "energy_eV": -0.25, "lengths_Å": {"H95–Cl76": 3.05, "S85–Si52": 5.27, "Cl76–Si52": 2.06, "H95–S85": 1.34}, "bonded_neighbours_Å": {"Si52": "Cl76 2.06, Si43 2.35, Si44 2.35, Si49 2.42", "Cl76": "Si52 2.06", "S85": "H95 1.34, C84 1.82", "H95": "S85 1.34"}, "loewdin_charges_e": {"Si52": 0.37, "Cl76": -0.19, "S85": -0.04, "H95": 0.13, "mean of all atoms": 0.04}, "gap_eV": {"r²SCAN+rVV10": 1.06, "HSE06-D3(BJ)": 1.75}, "dipole_e_Å": -0.66}, {"state": "the saddle", "is": "a saddle", "energy_eV": 0.37, "lengths_Å": {"H95–Cl76": 2.41, "S85–Si52": 2.31, "Cl76–Si52": 2.8, "H95–S85": 1.35}, "angles_deg": {"Si52–Cl76–H95": 63, "S85–H95–Cl76": 114, "Cl76–Si52–S85": 77, "H95–S85–Si52": 94}, "imaginary_wavenumber_per_cm": 65, "bonded_neighbours_Å": {"Si52": "S85 2.31, Si43 2.35, Si44 2.35, Si49 2.41", "Cl76": "none", "S85": "H95 1.35, C84 1.83, Si52 2.31", "H95": "S85 1.35"}, "loewdin_charges_e": {"Si52": 0.25, "Cl76": -0.5, "S85": 0.33, "H95": 0.17, "mean of all atoms": 0.04}, "gap_eV": {"r²SCAN+rVV10": 1.51, "HSE06-D3(BJ)": 1.96}, "dipole_e_Å": -0.03}, {"state": "intermediate 1", "is": "a minimum", "energy_eV": 0.21, "lengths_Å": {"H95–Cl76": 2.46, "S85–Si52": 2.28, "Cl76–Si52": 3.32, "H95–S85": 1.36}, "other_bonds_since_the_reactants": "Si44–Cl76 formed"}, {"state": "the path's end", "is": "a minimum", "energy_eV": 0.08, "lengths_Å": {"H95–Cl76": 1.37, "S85–Si52": 2.15, "Cl76–Si52": 3.67, "H95–S85": 1.91}, "bonded_neighbours_Å": {"Si52": "S85 2.15, Si43 2.36, Si44 2.37, Si49 2.41", "Cl76": "H95 1.37", "S85": "C84 1.85, Si52 2.15", "H95": "Cl76 1.37"}, "loewdin_charges_e": {"Si52": 0.23, "Cl76": -0.23, "S85": 0.03, "H95": 0.19, "mean of all atoms": 0.04}, "gap_eV": {"r²SCAN+rVV10": 1.54, "HSE06-D3(BJ)": 1.98}, "dipole_e_Å": -0.26}, {"state": "the surface after the step", "is": "a minimum", "lengths_Å": {"S85–Si52": 2.11}, "bonded_neighbours_Å": {"Si52": "S85 2.11, Si43 2.36, Si44 2.37, Si49 2.42", "S85": "C84 1.84, Si52 2.11"}, "loewdin_charges_e": {"Si52": 0.25, "S85": -0.04, "mean of all atoms": 0.04}, "gap_eV": {"r²SCAN+rVV10": 1.5, "HSE06-D3(BJ)": 1.95}, "band_edges_from_the_vacuum_eV": {"r²SCAN+rVV10": {"highest_filled": -5.72, "lowest_empty": -4.22}, "HSE06-D3(BJ)": {"highest_filled": -6.07, "lowest_empty": -4.11}}, "dipole_e_Å": -0.34}, {"state": "the leaving gas", "is": "a molecule of HCl", "lengths_Å": {"H95–Cl76": 1.28}, "bonded_neighbours_Å": {"Cl76": "H95 1.28", "H95": "Cl76 1.28"}, "loewdin_charges_e": {"Cl76": -0.19, "H95": 0.28, "mean of all atoms": 0.05}, "homo_lumo_gap_eV": {"r²SCAN+rVV10": 7.77, "HSE06-D3(BJ)": 8.29}}], "vibrations_at_its_top": {"method": "r²SCAN+rVV10, harmonic, with imaginary wavenumbers written as negative", "moving_atoms": "C4H10ClSSi", "zero_point_energy_less_the_reactants_eV": 0.05, "wavenumbers_per_cm": [3142, 3103, 3091, 3069, 3054, 3047, 3017, 3006, 2996, 2566, 1505, 1496, 1483, 1465, 1448, 1409, 1373, 1366, 1320, 1298, 1249, 1211, 1112, 1109, 1069, 982, 963, 881, 856, 792, 729, 642, 586, 467, 411, 369, 364, 291, 282, 255, 215, 185, 158, 135, 122, 93, 87, 60, 31, 15, -46]}, "positions_Å": {"the saddle": "Si43 3.99 1.42 13.72; Si44 6.72 4.12 13.79; Si49 3.16 4.96 14.87; Si52 4.86 3.25 14.92; Cl76 7.23 1.96 15.67; C81 7.83 2.36 19.48; C82 6.37 2.46 19.92; C83 5.69 3.76 19.49; C84 5.64 3.99 17.99; S85 4.52 2.80 17.17; H86 7.93 2.32 18.39; H87 8.40 3.23 19.83; H88 8.30 1.47 19.88; H89 6.31 2.39 21.00; H90 5.81 1.60 19.53; H91 4.68 3.83 19.91; H92 6.26 4.61 19.90; H93 6.61 3.86 17.51; H94 5.23 4.97 17.74; H95 5.36 1.75 17.17", "the surface after the step": "Si43 4.01 1.43 13.73; Si44 6.73 4.13 13.76; Si49 3.22 4.94 14.93; Si52 4.92 3.21 14.99; C81 6.87 2.00 20.22; C82 5.38 2.24 20.07; C83 5.02 3.56 19.39; C84 5.66 3.75 18.02; S85 5.16 2.37 16.91; H86 7.36 1.89 19.25; H87 7.35 2.84 20.73; H88 7.07 1.10 20.79; H89 4.90 2.22 21.05; H90 4.93 1.41 19.50; H91 3.94 3.66 19.31; H92 5.37 4.39 20.02; H93 6.74 3.75 18.08; H94 5.34 4.70 17.58"}, "notes_on_the_results": {"doubts": ["H95–S85 parted between intermediate 1 and the path's end, where no saddle was located, so the saddles given are those of other parts of the step."]}}, {"sort": "scission of its S–H bond", "equation": "BuSH → SBu* + H*, by S–H scission, opening one of the face's Si–Si bonds", "reacting_bonds": {"where_the_path's_search_began": "with the molecule's H brought to a Si atom bonded to one Cl and three Si, and its S to a Si atom bonded to one Cl and three Si, across the bond between those", "bonds_to_form": ["H95–Si49", "S85–Si52"], "bonds_to_break": ["S85–H95", "Si49–Si52"]}, "outcome": "One saddle was found on the path.", "values": [{"quantity": "barrier, from the bound molecule to the highest saddle", "eV": {"r²SCAN+rVV10": 1.52, "HSE06-D3(BJ)": 1.49, "optB88-vdW": 1.49, "rev-vdW-DF2": 1.41}, "agreement": "The slab's 4 methods with dispersion span 0.11 eV, or 7% of r²SCAN+rVV10's value."}, {"quantity": "energy of the highest saddle, from the reactants apart", "eV": {"r²SCAN+rVV10": 1.16, "HSE06-D3(BJ)": 1.1, "optB88-vdW": 1.02, "rev-vdW-DF2": 1.08}, "agreement": "The slab's 4 methods with dispersion agree on the sign, and span 0.14 eV, or 12% of r²SCAN+rVV10's value."}, {"quantity": "reaction energy with all the products on the surface, from the reactants apart", "eV": {"r²SCAN+rVV10": 0.02, "HSE06-D3(BJ)": -0.05, "optB88-vdW": -0.11, "rev-vdW-DF2": 0.05}, "agreement": "The slab's 4 methods with dispersion disagree on the sign, and span 0.16 eV."}], "notes": ["HSE06-D3(BJ)'s values are less sure, since the program warned of the saddle (dispersion reference change)."], "states": [{"state": "the saddle", "is": "a saddle", "energy_eV": 1.16, "lengths_Å": {"H95–Si49": 1.89, "S85–Si52": 2.27, "S85–H95": 1.49, "Si49–Si52": 3.08}, "angles_deg": {"S85–H95–Si49": 159, "Si52–Si49–H95": 46, "H95–S85–Si52": 70, "Si49–Si52–S85": 75}, "imaginary_wavenumber_per_cm": 710, "bonded_neighbours_Å": {"Si49": "H95 1.89, Cl73 2.11, Si41 2.33, Si48 2.34", "Si52": "Cl76 2.13, S85 2.27, Si44 2.35, Si43 2.37", "S85": "H95 1.49, C84 1.83, Si52 2.27", "H95": "S85 1.49, Si49 1.89"}, "loewdin_charges_e": {"Si49": 0.16, "Si52": 0.48, "S85": 0.23, "H95": 0.09, "mean of all atoms": 0.04}, "gap_eV": {"r²SCAN+rVV10": 1.36, "HSE06-D3(BJ)": 1.76}, "dipole_e_Å": -0.14}, {"state": "the path's end", "is": "a minimum", "energy_eV": 0.02, "lengths_Å": {"H95–Si49": 1.49, "S85–Si52": 2.12, "S85–H95": 2.6, "Si49–Si52": 3.57}, "bonded_neighbours_Å": {"Si49": "H95 1.49, Cl73 2.05, Si48 2.32, Si41 2.33", "Si52": "Cl76 2.10, S85 2.12, Si44 2.38, Si43 2.39", "S85": "C84 1.84, Si52 2.12", "H95": "Si49 1.49"}, "loewdin_charges_e": {"Si49": 0.51, "Si52": 0.53, "S85": -0.04, "H95": -0.12, "mean of all atoms": 0.04}, "gap_eV": {"r²SCAN+rVV10": 1.53, "HSE06-D3(BJ)": 1.98}, "dipole_e_Å": -0.32}]}], "rates": {"about": "Rates are by transition-state theory, from each named method's energies on r²SCAN+rVV10's structures, with a value for each temperature. The spread is the range of the methods' logarithms. rev-vdW-DF2 and optB88-vdW are close kin, so their agreement shows little. Gases are ideal, with their translation, rigid rotation, symmetry number and spin. Calculated vibrations are r²SCAN+rVV10's harmonic ones, of the whole molecule and of the surface's light atoms that it engages. A small imaginary one counts as real, and any under 50 cm⁻¹ is raised to that. Estimated vibrations come from a rule of ours, which turns a gas's rigid motions into soft vibrations and is fitted to calculated ones, so their prefactors are only typical ones. On 919 calculated states, most of them outside that fit, it misses the free energy's thermal part by 12% on average (about 13-fold in a rate at 280 °C), and by far more with bulky ligands, so it's shifted to match a like calculated state where there is one. Every site is taken to cover 0.2 nm², to match the calculated one, to ignore its neighbours and to trap each molecule that strikes it while it's empty. Desorption follows from that by detailed balance. “At once” marks a constant over kT/h, about 10¹³ s⁻¹, where this theory fails and no spread is given. A reaction's rate is how fast an unreacted site is converted for good, if that were its only reaction. A product can fall back until its by-product leaves, or until a further step uses it up, which is assumed to take a second. Only the time that a site spends unreacted is counted, so a rate can exceed that step's. The rate includes the wait for a molecule, so it can't exceed the collisions, and methods that all reach that limit may still differ on the barrier. Tunnelling, other conformers and a weakly bound molecule's free gliding are left out, so the spread isn't the whole error. These are single steps on an ideal face, and not rates of growth.", "celsius": [150, 250, 350, 450], "gas_pressure_Pa": 10, "log10_collisions_with_a_site_per_second": [4.4, 4.4, 4.3, 4.3], "the_whole_molecule": {"vibrations": "calculated", "entropy_of_adsorption_J_per_mol_K_at_250_C_and_1_bar": -159, "desorption": {"log10_rate_constant_per_second": {"r²SCAN+rVV10": ["at once", "at once", "at once", "at once"], "rev-vdW-DF2": ["at once", "at once", "at once", "at once"], "optB88-vdW": [12.2, 13.0, "at once", "at once"], "HSE06-D3(BJ)": ["at once", "at once", "at once", "at once"]}}, "log10_share_of_sites_taken_if_it_did_not_react": {"r²SCAN+rVV10": [-9.1, -9.7, -10.1, -10.4], "rev-vdW-DF2": [-9.4, -10.0, -10.4, -10.6], "optB88-vdW": [-7.7, -8.6, -9.2, -9.6], "HSE06-D3(BJ)": [-8.7, -9.4, -9.9, -10.2], "spread": [1.7, 1.4, 1.2, 1.0]}}, "reactions": [{"equation": "Cl* + BuSH → SBu* + HCl", "vibrations": "calculated", "over_its_transition_state_from_the_bound_molecule": {"log10_prefactor_per_second_at_250_C": 10.8, "arrhenius_activation_energy_eV_at_250_C": {"r²SCAN+rVV10": 0.74, "rev-vdW-DF2": 0.63, "optB88-vdW": 0.67, "HSE06-D3(BJ)": 0.67}, "log10_rate_constant_per_second": {"r²SCAN+rVV10": [2.1, 3.7, 4.9, 5.7], "rev-vdW-DF2": [3.4, 4.8, 5.8, 6.5], "optB88-vdW": [2.9, 4.4, 5.4, 6.2], "HSE06-D3(BJ)": [2.9, 4.4, 5.4, 6.2], "spread": [1.3, 1.1, 0.9, 0.8]}}, "log10_reverse_rate_constant_per_second": {"r²SCAN+rVV10": [8.6, 9.3, 9.9, 10.2], "rev-vdW-DF2": [9.7, 10.2, 10.6, 10.9], "optB88-vdW": [9.9, 10.4, 10.8, 11.0], "HSE06-D3(BJ)": [8.9, 9.6, 10.1, 10.5], "spread": [1.3, 1.1, 0.9, 0.8]}, "desorption_of_its_by_product": "at once", "log10_chance_that_a_colliding_molecule_reacts_before_it_leaves": {"r²SCAN+rVV10": [-11.4, -10.3, -9.6, -9.0], "rev-vdW-DF2": [-10.5, -9.6, -8.9, -8.4], "optB88-vdW": [-9.3, -8.6, -8.1, -7.7], "HSE06-D3(BJ)": [-10.3, -9.4, -8.8, -8.3], "spread": [2.1, 1.7, 1.5, 1.3]}, "log10_rate_per_site_per_second_if_it_were_the_only_reaction": {"r²SCAN+rVV10": [-7.0, -6.0, -5.2, -4.7], "rev-vdW-DF2": [-6.1, -5.2, -4.6, -4.1], "optB88-vdW": [-4.9, -4.2, -3.8, -3.4], "HSE06-D3(BJ)": [-5.9, -5.0, -4.4, -4.0], "spread": [2.1, 1.8, 1.4, 1.3]}}, {"equation": "BuSH → SBu* + H*, by S–H scission, opening one of the face's Si–Si bonds", "note": "By r²SCAN+rVV10 at 250 °C its product mostly falls back, so its rate rests on the assumed further step, and would be higher if that is quicker.", "vibrations": "calculated and estimated", "over_its_transition_state_from_the_bound_molecule": {"log10_prefactor_per_second_at_250_C": 10.8, "log10_rate_constant_per_second": {"r²SCAN+rVV10": [-6.7, -3.3, -1.1, 0.6], "rev-vdW-DF2": [-5.4, -2.3, -0.2, 1.4], "optB88-vdW": [-6.4, -3.1, -0.8, 0.8], "HSE06-D3(BJ)": [-6.3, -3.0, -0.8, 0.8], "spread": [1.3, 1.0, 0.9, 0.8]}}, "log10_rate_per_site_per_second_if_it_were_the_only_reaction": {"r²SCAN+rVV10": [-15.9, -15.3, -15.2, -15.1], "rev-vdW-DF2": [-15.8, -15.5, -15.4, -15.3], "optB88-vdW": [-14.3, -14.1, -14.1, -14.2], "HSE06-D3(BJ)": [-15.2, -14.6, -14.6, -14.6], "spread": [1.6, 1.4, 1.3, 1.1]}}]}, "run_times": ["placing of the adsorbate's starts, by geometry alone: 5 s on 4 vCPUs (AMD EPYC).", "relaxations with a learned potential, and not DFT, 2 runs (95 atoms): 2 to 24 s each on one shared H100.", "anneals by molecular dynamics, and relaxations with a learned potential, and not DFT, 3 runs (93 to 95 atoms): 37 to 47 s each on one shared H100.", "search for poses with the learned potential PET-MAD-S 1.6.0 and D3 (95 atoms): 1,212 s on 16 vCPUs (AMD EPYC).", "r²SCAN+rVV10 relaxation, with the learned potential PET-MAD choosing the steps, 14 runs (80 to 95 atoms): 42 to 176 s each on 16 vCPUs (AMD EPYC, Intel Xeon).", "r²SCAN+rVV10 single point, with a search for lower electronic states, 15 runs (80 to 95 atoms): 59 to 246 s each on 16 vCPUs (AMD EPYC, Intel Xeon).", "r²SCAN+rVV10 relaxation of a molecule in the DFT code, with the learned potential PET-MAD choosing the steps, 2 runs (2 to 15 atoms): 13 to 24 s each on 8 vCPUs (AMD EPYC).", "r²SCAN+rVV10 single point of a molecule in the DFT code, with a search for lower electronic states, 2 runs (2 to 15 atoms): 36 to 60 s each on 8 vCPUs (AMD EPYC, Intel Xeon).", "search for the step's paths with the learned potential PET-MAD and D3(BJ), 2 runs (95 atoms): 1,424 to 1,736 s each on 16 vCPUs (Intel Xeon).", "first guesses at the step's saddles with the learned potential PET-MAD and D3(BJ), 2 runs (95 atoms): 276 to 301 s each on 16 vCPUs (AMD EPYC, Intel Xeon).", "searches for saddles and their ends with a learned potential, and not DFT, 6 runs (95 atoms): 16 to 313 s each on one shared H100.", "turning groups about their bonds, with no energies, 2 runs: 3 s each on 4 vCPUs (AMD EPYC).", "checks of the proposed structures with the learned potential PET-MAD and D3(BJ), 2 runs (95 atoms): 84 to 136 s each on 8 vCPUs (AMD EPYC).", "r²SCAN+rVV10 search for saddles and their ends in the DFT code, with the learned potential PET-MAD choosing the steps, 2 runs (95 atoms): 853 to 2,043 s each on 32 vCPUs (Intel Xeon).", "rev-vdW-DF2 single point of a molecule in the DFT code, with a search for lower electronic states, 2 runs (2 to 15 atoms): 18 to 37 s each on 8 vCPUs (AMD EPYC, Intel Xeon).", "optB88-vdW single point of a molecule in the DFT code, with a search for lower electronic states, 2 runs (2 to 15 atoms): 19 to 36 s each on 8 vCPUs (AMD EPYC, Intel Xeon).", "HSE06-D3(BJ) single point of a molecule in the DFT code, with a search for lower electronic states, 2 runs (2 to 15 atoms): 35 to 50 s each on 8 vCPUs (AMD EPYC, Intel Xeon).", "rev-vdW-DF2 single point, with a search for lower electronic states, 2 runs (80 to 95 atoms): 68 to 119 s each on 16 vCPUs (AMD EPYC, Intel Xeon).", "optB88-vdW single point, with a search for lower electronic states, 2 runs (80 to 95 atoms): 48 to 245 s each on 16 vCPUs (AMD EPYC, Intel Xeon).", "HSE06-D3(BJ) single point, with a search for lower electronic states, 2 runs (80 to 95 atoms): 239 to 411 s each on 16 vCPUs (AMD EPYC, Intel Xeon).", "rev-vdW-DF2 single points on 4 structures in the DFT code, with a search for lower electronic states (95 atoms): 424 s on 16 vCPUs (AMD EPYC).", "optB88-vdW single points on 4 structures in the DFT code, with a search for lower electronic states (95 atoms): 290 s on 16 vCPUs (AMD EPYC).", "HSE06-D3(BJ) single points on 4 structures in the DFT code, with a search for lower electronic states (95 atoms): 1,114 s on 16 vCPUs (AMD EPYC).", "rev-vdW-DF2 single points on 3 structures in the DFT code, with a search for lower electronic states (95 atoms): 553 s on 16 vCPUs (Intel Xeon).", "optB88-vdW single points on 3 structures in the DFT code, with a search for lower electronic states (95 atoms): 165 s on 16 vCPUs (AMD EPYC).", "HSE06-D3(BJ) single points on 3 structures in the DFT code, with a search for lower electronic states (95 atoms): 1,073 s on 16 vCPUs (AMD EPYC).", "r²SCAN+rVV10 force constants by finite differences in the DFT code, 9 runs (80 to 95 atoms): 110 to 2,436 s each on 16 vCPUs (AMD EPYC, Intel Xeon).", "r²SCAN+rVV10 force constants by finite differences in the DFT code, 2 runs (2 to 15 atoms): 28 to 335 s each on 8 vCPUs (AMD EPYC)."]}